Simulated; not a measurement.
{"formula": "La2IrAg", "space_group": "Pnma", "property": "Bader charges", "method": {"name": "r²SCAN, with Bader's analysis of the density", "program": "our DFT code", "known_error": "In our tests on over 100 crystals, our DFT code's and VASP's mean charges of an element differed by 0.01 e in the median, and by about 0.3 e at most, in perchlorates, where our DFT code's match a calculation with all the electrons."}, "notes": ["A Bader charge is not an oxidation state: in a salt it's usually smaller, and in an alloy it also counts how the atoms share the space.", "Our own script averages the atoms' charges, and gives any maximum of the density on a bond between two like atoms of a non-metal or metalloid to those atoms.", "Electrons between the atoms, as in an electride, count as an atom's unless the density has a maximum there.", "The values leave out spin–orbit coupling."], "structure": {"cell": {"a": 7.602, "b": 7.524, "c": 7.586}, "sites": [["La", "8d", 0.1769, 0.0034, 0.1801], ["Ir", "4c", 0.3897, 0.25, 0.3945], ["Ag", "4c", 0.5012, 0.25, 0.0033]], "relaxed_in": "r²SCAN", "starting_structure": "a calculated one from the Open Quantum Materials Database"}, "values": {"mean_charges_e": {"La": 1.34, "Ir": -1.75, "Ag": -0.94}, "mean_basin_volumes_Å3": {"La": 24.2, "Ir": 30.0, "Ag": 30.0}}, "ground_state": {"method": "r²SCAN", "program": "our DFT code", "energy_above_hull_meV_per_atom": 48, "magnetic_order": "none"}, "notes_on_the_results": {"notes": ["The remaining notes are on the crystal's structure and ground state.", "The crystal lies 48 meV per atom above another structure of this formula, one built by analogy with a form of La₂CoAg, in space group P2_1/m."]}, "run_times": {"this_property": ["Our DFT code, r²SCAN single point with Bader charges (16 atoms, 200 k-points): 35 s on 16 vCPUs (Intel Xeon)."]}}